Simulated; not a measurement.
{"series": "A free film of antipolar orthorhombic (Pbca) Hf0.5Zr0.5O2 with (001) faces, 6 layers of cations thick, at its crystal's own lattice, with n × (H2O taken up) on each face of the cell", "what_changes": "the number n", "about": "These values are gathered from the members' own records, and the series may have further members that aren't given here. A pair of members is compared in the methods that have both. The methods disagree on it if two put it in opposite orders, each by more than any stated margin, and it's otherwise too close to tell if one is within that margin. Signs are counted likewise. A percentage is null where the mean size is within the margin. Agreement between methods doesn't show that they're right.", "quantities": [{"quantity": "the mean surface energy of its two faces, against free H2O at 0 K, in J/m²", "methods_and_checks": ["Single points, in VASP unless another code is named, on r²SCAN+rVV10 structures that the learned potential PET-MAD searched, at 0 K with static nuclei. One-shot HSE06 is HSE06's energy and levels on r²SCAN+rVV10's orbitals, without self-consistency. r²SCAN+rVV10's adsorption energies of water, with no vibrations, against 10 heats measured on oxides' powders: 39% off on average (our mark is 25%), and 10 are too large in size; the changes between them are 59% off (mark 50%), and 26 of 33 go the right way. This missed our marks. r²SCAN+rVV10's adsorption energies of water and ammonia, with no vibrations, against 6 from thermal desorption off single faces of TiO2 and MgO: 24% off on average (our mark is 25%), and 5 are too large in size; the changes between them are 40% off (mark 50%), and 6 of 6 go the right way. This met our marks. r²SCAN+rVV10's surface energies with water, against 7 measured on powders: 62% off on average (our mark is 25%), and 0 are too large in size; the changes between them are 92% off (mark 50%), and 13 of 17 go the right way. This missed our marks. A search with twice the effort, from another seed, found a lower form, by over 0.02 J/m², in 3 of 34 films with an ending or moved ions that keep their phase. The largest gain was 0.09 J/m², or 8% of their mean surface energy. The records give the forms so found, but a film with no such start may have missed as much."], "members": [{"member": "n = 2", "note": "The bare film that its change counts from lies on another cut of the crystal, so that change includes rearranging the film from one cut to the other. The bare film that its change counts from is only metastable, 0.16 J/m² over one that has left the phase, in r²SCAN+rVV10.", "r²SCAN+rVV10": 0.631, "r²SCAN": 0.473, "PBEsol": 0.452, "LDA": 0.477, "one-shot HSE06": 0.433}, {"member": "n = 5", "note": "The bare film that its change counts from lies on another cut of the crystal, so that change includes rearranging the film from one cut to the other. The bare film that its change counts from is only metastable, 0.16 J/m² over one that has left the phase, in r²SCAN+rVV10. Some of its molecules are on no cation, and its levels depend on how those are turned, so they aren't compared.", "r²SCAN+rVV10": -0.379, "r²SCAN": -0.397, "PBEsol": -0.486, "LDA": -0.903, "one-shot HSE06": -0.254}], "agreement": {"margin": 0.02, "all methods": {"on_each_member's_sign": {"agree": 2, "disagree": 0}, "on_each_pair's_order": {"agree": 1, "disagree": 0}}, "r²SCAN against r²SCAN+rVV10": {"on_each_member's_sign": {"agree": 2, "disagree": 0}, "on_each_pair's_order": {"agree": 1, "disagree": 0}, "mean_difference": -0.088, "mean_absolute_difference_as_percent_of_the_mean_size": 17.4, "mean_absolute_difference_in_changes_between_members_as_percent_of_their_mean_size": 13.9}, "PBEsol against r²SCAN+rVV10": {"on_each_member's_sign": {"agree": 2, "disagree": 0}, "on_each_pair's_order": {"agree": 1, "disagree": 0}, "mean_difference": -0.143, "mean_absolute_difference_as_percent_of_the_mean_size": 28.3, "mean_absolute_difference_in_changes_between_members_as_percent_of_their_mean_size": 7.1}, "LDA against r²SCAN+rVV10": {"on_each_member's_sign": {"agree": 2, "disagree": 0}, "on_each_pair's_order": {"agree": 1, "disagree": 0}, "mean_difference": -0.339, "mean_absolute_difference_as_percent_of_the_mean_size": 67.1, "mean_absolute_difference_in_changes_between_members_as_percent_of_their_mean_size": 36.6}, "one-shot HSE06 against r²SCAN+rVV10": {"on_each_member's_sign": {"agree": 2, "disagree": 0}, "on_each_pair's_order": {"agree": 1, "disagree": 0}, "mean_difference": -0.0365, "mean_absolute_difference_as_percent_of_the_mean_size": 32.0, "mean_absolute_difference_in_changes_between_members_as_percent_of_their_mean_size": 32.0}}}, {"quantity": "the film's energy over the compound's usual crystal, against free H2O at 0 K, in meV per cation", "methods_and_checks": ["Single points, in VASP unless another code is named, on r²SCAN+rVV10 structures that the learned potential PET-MAD searched, at 0 K with static nuclei. One-shot HSE06 is HSE06's energy and levels on r²SCAN+rVV10's orbitals, without self-consistency. r²SCAN+rVV10's adsorption energies of water, with no vibrations, against 10 heats measured on oxides' powders: 39% off on average (our mark is 25%), and 10 are too large in size; the changes between them are 59% off (mark 50%), and 26 of 33 go the right way. This missed our marks. r²SCAN+rVV10's adsorption energies of water and ammonia, with no vibrations, against 6 from thermal desorption off single faces of TiO2 and MgO: 24% off on average (our mark is 25%), and 5 are too large in size; the changes between them are 40% off (mark 50%), and 6 of 6 go the right way. This met our marks. r²SCAN+rVV10's surface energies with water, against 7 measured on powders: 62% off on average (our mark is 25%), and 0 are too large in size; the changes between them are 92% off (mark 50%), and 13 of 17 go the right way. This missed our marks. A search with twice the effort, from another seed, found a lower form, by over 0.02 J/m², in 3 of 34 films with an ending or moved ions that keep their phase. The largest gain was 0.09 J/m², or 8% of their mean surface energy. The records give the forms so found, but a film with no such start may have missed as much."], "members": [{"member": "n = 2", "note": "The bare film that its change counts from lies on another cut of the crystal, so that change includes rearranging the film from one cut to the other. The bare film that its change counts from is only metastable, 0.16 J/m² over one that has left the phase, in r²SCAN+rVV10.", "r²SCAN+rVV10": 194.4, "r²SCAN": 170.4, "PBEsol": 164.6, "LDA": 157.6, "one-shot HSE06": 173.3}, {"member": "n = 5", "note": "The bare film that its change counts from lies on another cut of the crystal, so that change includes rearranging the film from one cut to the other. The bare film that its change counts from is only metastable, 0.16 J/m² over one that has left the phase, in r²SCAN+rVV10. Some of its molecules are on no cation, and its levels depend on how those are turned, so they aren't compared.", "r²SCAN+rVV10": -81.5, "r²SCAN": -67.2, "PBEsol": -91.5, "LDA": -219.4, "one-shot HSE06": -14.4}], "agreement": {"margin": 3.0, "all methods": {"on_each_member's_sign": {"agree": 2, "disagree": 0}, "on_each_pair's_order": {"agree": 1, "disagree": 0}}, "r²SCAN against r²SCAN+rVV10": {"on_each_member's_sign": {"agree": 2, "disagree": 0}, "on_each_pair's_order": {"agree": 1, "disagree": 0}, "mean_difference": -4.85, "mean_absolute_difference_as_percent_of_the_mean_size": 13.9, "mean_absolute_difference_in_changes_between_members_as_percent_of_their_mean_size": 13.9}, "PBEsol against r²SCAN+rVV10": {"on_each_member's_sign": {"agree": 2, "disagree": 0}, "on_each_pair's_order": {"agree": 1, "disagree": 0}, "mean_difference": -19.9, "mean_absolute_difference_as_percent_of_the_mean_size": 14.4, "mean_absolute_difference_in_changes_between_members_as_percent_of_their_mean_size": 7.2}, "LDA against r²SCAN+rVV10": {"on_each_member's_sign": {"agree": 2, "disagree": 0}, "on_each_pair's_order": {"agree": 1, "disagree": 0}, "mean_difference": -87.4, "mean_absolute_difference_as_percent_of_the_mean_size": 63.3, "mean_absolute_difference_in_changes_between_members_as_percent_of_their_mean_size": 36.6}, "one-shot HSE06 against r²SCAN+rVV10": {"on_each_member's_sign": {"agree": 2, "disagree": 0}, "on_each_pair's_order": {"agree": 1, "disagree": 0}, "mean_difference": 23.0, "mean_absolute_difference_as_percent_of_the_mean_size": 32.0, "mean_absolute_difference_in_changes_between_members_as_percent_of_their_mean_size": 32.0}}}, {"quantity": "the energy of the change from the bare film, against free H2O at 0 K, in eV for each (H2O taken up)", "methods_and_checks": ["Single points, in VASP unless another code is named, on r²SCAN+rVV10 structures that the learned potential PET-MAD searched, at 0 K with static nuclei. One-shot HSE06 is HSE06's energy and levels on r²SCAN+rVV10's orbitals, without self-consistency. r²SCAN+rVV10's adsorption energies of water, with no vibrations, against 10 heats measured on oxides' powders: 39% off on average (our mark is 25%), and 10 are too large in size; the changes between them are 59% off (mark 50%), and 26 of 33 go the right way. This missed our marks. r²SCAN+rVV10's adsorption energies of water and ammonia, with no vibrations, against 6 from thermal desorption off single faces of TiO2 and MgO: 24% off on average (our mark is 25%), and 5 are too large in size; the changes between them are 40% off (mark 50%), and 6 of 6 go the right way. This met our marks. r²SCAN+rVV10's surface energies with water, against 7 measured on powders: 62% off on average (our mark is 25%), and 0 are too large in size; the changes between them are 92% off (mark 50%), and 13 of 17 go the right way. This missed our marks. A search with twice the effort, from another seed, found a lower form, by over 0.02 J/m², in 3 of 34 films with an ending or moved ions that keep their phase. The largest gain was 0.09 J/m², or 8% of their mean surface energy. The records give the forms so found, but a film with no such start may have missed as much."], "members": [{"member": "n = 2", "note": "The bare film that its change counts from lies on another cut of the crystal, so that change includes rearranging the film from one cut to the other. The bare film that its change counts from is only metastable, 0.16 J/m² over one that has left the phase, in r²SCAN+rVV10.", "r²SCAN+rVV10": -2.379, "r²SCAN": -2.19, "PBEsol": -1.983, "LDA": -2.343, "one-shot HSE06": -2.005}, {"member": "n = 5", "note": "The bare film that its change counts from lies on another cut of the crystal, so that change includes rearranging the film from one cut to the other. The bare film that its change counts from is only metastable, 0.16 J/m² over one that has left the phase, in r²SCAN+rVV10. Some of its molecules are on no cation, and its levels depend on how those are turned, so they aren't compared.", "r²SCAN+rVV10": -1.614, "r²SCAN": -1.446, "PBEsol": -1.408, "LDA": -1.842, "one-shot HSE06": -1.252}], "agreement": {"margin": 0.03, "all methods": {"on_each_member's_sign": {"agree": 2, "disagree": 0}, "on_each_pair's_order": {"agree": 1, "disagree": 0}}, "r²SCAN against r²SCAN+rVV10": {"on_each_member's_sign": {"agree": 2, "disagree": 0}, "on_each_pair's_order": {"agree": 1, "disagree": 0}, "mean_difference": 0.179, "mean_absolute_difference_as_percent_of_the_mean_size": 8.9, "mean_absolute_difference_in_changes_between_members_as_percent_of_their_mean_size": 2.7}, "PBEsol against r²SCAN+rVV10": {"on_each_member's_sign": {"agree": 2, "disagree": 0}, "on_each_pair's_order": {"agree": 1, "disagree": 0}, "mean_difference": 0.301, "mean_absolute_difference_as_percent_of_the_mean_size": 15.1, "mean_absolute_difference_in_changes_between_members_as_percent_of_their_mean_size": 24.8}, "LDA against r²SCAN+rVV10": {"on_each_member's_sign": {"agree": 2, "disagree": 0}, "on_each_pair's_order": {"agree": 1, "disagree": 0}, "mean_difference": -0.096, "mean_absolute_difference_as_percent_of_the_mean_size": 6.6, "mean_absolute_difference_in_changes_between_members_as_percent_of_their_mean_size": 34.5}, "one-shot HSE06 against r²SCAN+rVV10": {"on_each_member's_sign": {"agree": 2, "disagree": 0}, "on_each_pair's_order": {"agree": 1, "disagree": 0}, "mean_difference": 0.368, "mean_absolute_difference_as_percent_of_the_mean_size": 18.4, "mean_absolute_difference_in_changes_between_members_as_percent_of_their_mean_size": 1.6}}}, {"quantity": "the mean surface stress, in N/m", "methods_and_checks": ["Single points, in VASP unless another code is named, on r²SCAN+rVV10 structures that the learned potential PET-MAD searched, at 0 K with static nuclei. One-shot HSE06 is HSE06's energy and levels on r²SCAN+rVV10's orbitals, without self-consistency. It hasn't been checked against measurements. A search with twice the effort, from another seed, found a lower form, by over 0.02 J/m², in 3 of 34 films with an ending or moved ions that keep their phase. The largest gain was 0.09 J/m², or 8% of their mean surface energy. The records give the forms so found, but a film with no such start may have missed as much."], "members": [{"member": "n = 2", "note": "The bare film that its change counts from lies on another cut of the crystal, so that change includes rearranging the film from one cut to the other. The bare film that its change counts from is only metastable, 0.16 J/m² over one that has left the phase, in r²SCAN+rVV10.", "r²SCAN+rVV10": 0.57}, {"member": "n = 5", "note": "The bare film that its change counts from lies on another cut of the crystal, so that change includes rearranging the film from one cut to the other. The bare film that its change counts from is only metastable, 0.16 J/m² over one that has left the phase, in r²SCAN+rVV10. Some of its molecules are on no cation, and its levels depend on how those are turned, so they aren't compared.", "r²SCAN+rVV10": -1.36}]}]}